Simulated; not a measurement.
{"formula": "BiGaCl4", "space_group": "C2/c", "property": "Seebeck coefficient against doping and temperature", "of": {"carriers": "electrons"}, "method": {"name": "Boltzmann equation at a constant relaxation time, on HSE06's bands with spin–orbit coupling, as our own script fitted them to its levels and r²SCAN's", "program": "The DFT code and BoltzTraP2 26.3.1", "known_error": "In our only tests with gaps over 1 eV in r²SCAN, on three oxides and TiCoSb, whose gaps reach 2.2 eV, it fell short of all 14 measured coefficients, typically by a third. Our checks add no k-points between the lines that a note describes, so a value can occasionally be off by several times what they show, above all where many bands cross near an edge, as in a supercell."}, "notes": ["Each mass is that of one parabolic band with as many electrons and the same conductivity or Seebeck coefficient.", "The values without an axis are for grains of all orientations side by side. In so low a symmetry the axes are the conductivity's principal ones, which are found anew at each doping and temperature.", "While one sign of carrier conducts, the coefficient depends on how the relaxation time changes with energy, and not on its length. The second set of values has scattering in proportion to the density of states, which in doped crystals missed measurements by more, nearly always falling short, and sometimes had the wrong sign.", "The highest power factor is sought among the dopings of 10¹⁷ to 10²¹ per cm³ that give the coefficient the carriers' own sign, and leave the Fermi level within 0.5 eV of the gap.", "Doping only moves the Fermi level in the static crystal's bands, which is crude at 10²¹ per cm³. Phonon drag and polarons are left out, and whether the crystal can be so doped or so heated isn't calculated.", "The remaining notes are on the crystal's structure and ground state.", "Without spin–orbit coupling, the gap in r²SCAN+rVV10 of a compound of Pb, Bi or Po can be far wider than the real one, as it is in PbTe and Bi₂Te₃.", "With spin–orbit coupling a gap in r²SCAN+rVV10 is usually too narrow, so it needn't be nearer the real one than the gap without."], "structure": {"cell": {"a": 7.603, "b": 17.119, "c": 6.53, "beta": 117.58}, "sites": [["Ga", "4e", 0, 0.191, 0.25], ["Bi", "4e", 0, 0.4284, 0.25], ["Cl", "8f", 0.2294, 0.4477, 0.7145], ["Cl", "8f", 0.2365, 0.3193, 0.228]], "relaxed_in": "r²SCAN+rVV10", "starting_structure": "a guess, made by putting other elements into a known structure and scaling its cell"}, "values": {"net_doping_per_cm3": [1e+18, 1e+19, 1e+20, 1e+21], "seebeck_coefficient_microvolt_per_K": {"300 K": [-583, -385, -192, -42], "600 K": [-655, -457, -260, -73], "900 K": [-692, -494, -296, -100]}, "seebeck_coefficient_with_scattering_by_density_of_states_microvolt_per_K": {"300 K": [-546, -348, -154, 5], "600 K": [-612, -413, -216, -26], "900 K": [-652, -454, -255, -58]}, "seebeck_coefficient_by_axis_microvolt_per_K": {"best conducting": {"300 K": [-578, -380, -187, -35], "600 K": [-647, -449, -252, -63], "900 K": [-684, -485, -287, -90]}, "second": {"300 K": [-583, -385, -193, -47], "600 K": [-658, -460, -264, -80], "900 K": [-696, -498, -300, -105]}, "third": {"300 K": [-618, -420, -224, -58], "600 K": [-684, -486, -288, -93], "900 K": [-716, -517, -319, -120]}}, "conductivity_over_relaxation_time_1e18_per_ohm_m_s": {"300 K": [0.018, 0.18, 1.7, 11], "600 K": [0.013, 0.13, 1.3, 8.4], "900 K": [0.0092, 0.092, 0.89, 6.4]}, "conductivity_over_relaxation_time_by_axis_1e18_per_ohm_m_s": {"best conducting": {"300 K": [0.029, 0.29, 2.8, 17], "600 K": [0.021, 0.21, 2.0, 12], "900 K": [0.014, 0.14, 1.3, 9.2]}, "second": {"300 K": [0.02, 0.19, 1.9, 13], "600 K": [0.015, 0.15, 1.4, 9.8], "900 K": [0.011, 0.1, 1.0, 7.5]}, "third": {"300 K": [0.0041, 0.041, 0.43, 4.1], "600 K": [0.0039, 0.039, 0.39, 3.2], "900 K": [0.0032, 0.031, 0.31, 2.5]}}, "fermi_level_above_the_conduction_band_bottom_eV": {"300 K": [-0.12, -0.06, 0.01, 0.14], "600 K": [-0.29, -0.17, -0.05, 0.12], "900 K": [-0.49, -0.31, -0.13, 0.08]}, "conductivity_mass_in_electron_masses": {"300 K": [1.6, 1.6, 1.7, 2.5], "600 K": [2.2, 2.2, 2.2, 3.3], "900 K": [3.0, 3.1, 3.2, 4.4]}, "seebeck_mass_in_electron_masses": {"300 K": [2.0, 2.0, 1.9, 1.4], "600 K": [1.8, 1.7, 1.7, 1.3], "900 K": [1.6, 1.6, 1.5, 1.2]}, "highest_power_factor_over_relaxation_time_1e10_W_per_m_K2_s": {"300 K": 6.4, "600 K": 9.9, "900 K": 10}, "doping_at_that_power_factor_per_cm3": {"300 K": 1e+20, "600 K": 3e+20, "900 K": 3e+20}, "seebeck_coefficient_at_that_power_factor_microvolt_per_K": {"300 K": -162, "600 K": -183, "900 K": -194}, "gap_of_these_bands_eV": 2.66}, "ground_state": {"method": "r²SCAN+rVV10", "program": "dft", "energy_above_hull_meV_per_atom": 170, "magnetic_order": "none"}, "notes_on_the_results": {"notes": ["The bands are r²SCAN's, corrected by a fit to HSE06's own levels at 37 k-points. Near the edges the fit misses a point that is left out of it by about 1 meV, on average.", "The bands have a gap of 2.66 eV, against a gap of 2.20 eV in r²SCAN with spin–orbit coupling.", "Within 0.3 eV of their bottom, the conduction bands have minima at the zone-boundary point k = (0, 1, 0) (one valley). Here k is in the reciprocal axes of the conventional cell. Valleys with a barrier of under 15 meV between them count as one. Where two bands cross, the interpolation can make the crossing look like a valley.", "The sums count the calculated bands' states within 1.2 eV of the band edges, with BoltzTraP2's limit on the Fermi function's argument (fd._FD_XMAX) set to 60. For the second set, our script finds the mean squared velocity at each energy in bins of 0.005 meV, on up to eight randomly shifted k-meshes.", "BoltzTraP2 interpolated the bands from 361 k-points that symmetry leaves distinct, and misses further points near the edges by about 1 meV. The crystal's lattice planes lie up to 8.6 Å apart, so each k-point near a band edge was put on a line of 16 across the zone, at right angles to those planes. As a check, the sums were repeated with lines of half as many, and with a Fourier series that is smoother from one line to the next, each time with other random shifts. That changes the given tables of Seebeck coefficients and conductivities by 1% or less, with a coefficient's size taken as at least 86 μV/K and at most 500."]}, "run_times": {"this_property": ["r²SCAN single point, 2 runs (12 atoms): 11 s (24 k-points) and 30 s (120 k-points) on 4 vCPUs (AMD EPYC).", "r²SCAN single point with band energies (12 atoms, 24 k-points, bands at 54 k-points): 5 s on 16 vCPUs (AMD EPYC).", "r²SCAN single point with band energies (12 atoms, 24 k-points, bands at 10 k-points): 12 s on 4 vCPUs (Intel Xeon).", "r²SCAN+SOC single point with band energies, 6 runs (12 atoms, 24 k-points): from 79 s (bands at 7 k-points) to 3.2 min (bands at 86 k-points) on 16 vCPUs, summing to 14 min.", "Gaussian-process model of a hybrid's correction to the bands, 3 runs: 1 s each on 4 vCPUs (AMD EPYC), summing to 3 s.", "HSE06+SOC single point with band energies, 2 runs (12 atoms, 12 k-points, light settings): 7.8 min (bands at 12 k-points) and 11 min (bands at 18 k-points) on 16 vCPUs (AMD EPYC).", "BoltzTraP2, band interpolation and Boltzmann transport, 3 runs (12 atoms, 6 bands): from 11 s to 13 s (both of those: 361 irreducible k-points) on 4 vCPUs (AMD EPYC), summing to 35 s.", "BoltzTraP2, band interpolation and search for valleys (12 atoms, 6 bands, 109 irreducible k-points): 3 s on 4 vCPUs (AMD EPYC).", "Together these used 8.8 vCPU-hours."]}}